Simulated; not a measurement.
{"formula": "LaSe2", "space_group": "P2_1/c", "property": "dielectric response", "method": {"name": "r²SCAN perturbation theory for the field, and r²SCAN+rVV10 finite displacements for the vibrations, at 0 K", "program": "dft", "known_error": "In our tests against measurements, in r²SCAN, electronic permittivities of main-group and closed-shell compounds were typically 4% too high (65 crystals), and static ones from 20 to 40 were 16% off (20, mostly measured at room temperature)."}, "notes": ["In our tests on crystals that have gaps under 1.5 eV and no Pb or Bi, the electronic permittivity was up to 40% off.", "The indices and the reflectance, at normal incidence, hold well below the gap and above the vibrations, and the polarisability is by Clausius and Mossotti's relation. A single permittivity is a mean over directions, and the single index and the reflectance follow from the mean electronic permittivity. The principal indices are listed lowest first, and the birefringence is their spread.", "Tensors have x along a and y in the plane of a and b, and a Born tensor is that of the atom at its site's listed position, with a row for each direction of the field. An element's sites are numbered in the structure's order.", "The listed frequencies are harmonic, at Γ and transverse, with each degenerate set given once. Stability away from Γ wasn't calculated."], "caution": "Some of these results are doubtful; see the notes after them.", "values": {"static_permittivity": 27.4, "electronic_permittivity": 11.2, "ionic_permittivity": 16.3, "refractive_index": 3.34, "principal_refractive_indices": [2.828, 3.362, 3.762], "birefringence": 0.934, "reflectance_below_the_gap": 0.291, "electronic_polarisability_Å3_per_formula_unit": 14.4, "static_permittivity_tensor": [[16.6, 0, -1.1], [0, 25.7, 0], [-1.1, 0, 40.0]], "electronic_permittivity_tensor": [[8.0, 0, 0.01], [0, 11.3, 0], [0.01, 0, 14.2]], "born_charges_e": [{"site": "La", "mean": 4.2, "tensor": [[4.37, 0.3, 0.08], [-0.07, 4.12, 0.43], [0.07, -0.04, 4.11]]}, {"site": "Se1", "mean": -2.74, "tensor": [[-2.3, -0.01, -0.01], [0.09, -2.92, -0.05], [-0.03, -0.21, -3.0]]}, {"site": "Se2", "mean": -1.46, "tensor": [[-2.08, -0.28, -0.07], [-0.23, -1.19, -1.9], [-0.03, -2.65, -1.1]]}], "infrared_active_frequencies_cm-1": [52, 69, 83, 87, 95, 105, 110, 112, 138, 143, 146, 152, 154, 158, 175], "permittivity_that_each_adds": [4.98, 1.4, 0.27, 0.14, 1.07, 0.58, 1.33, 1.22, 0.0, 0.27, 2.37, 1.53, 0.97, 0.03, 0.11], "other_optical_frequencies_cm-1": [64, 66, 82, 86, 114, 121, 137, 140, 141, 146, 156, 159, 162, 167, 176, 179, 202, 206], "highest_polar_longitudinal_frequency_cm-1": 204}, "structure": {"cell": {"a": 8.585, "b": 4.262, "c": 8.516, "beta": 90.16}, "sites": [["La", "4e", 0.2236, 0.2211, 0.3727], ["Se", "4e", 0.1344, 0.7418, 0.1253], ["Se", "4e", 0.4978, 0.6762, 0.384]], "relaxed_in": "r²SCAN+rVV10", "starting_structure": "a calculated one from the Materials Project"}, "ground_state": {"method": "r²SCAN+rVV10", "program": "dft", "energy_above_hull_meV_per_atom": 0, "magnetic_order": "none"}, "notes_on_the_results": {"notes": ["The least direct gap is only 0.92 eV in r²SCAN, whose gaps are usually too narrow, so the electronic permittivity and the figures that follow from it may be too large. In our tests r²SCAN's ε∞ was 7% above measurement in GaAs, but 29% in Cu₂O, whose band edge has d states.", "Of the 16.3 that the ions add to the mean permittivity, 4.98 comes from the vibration at 52 cm⁻¹ (kinetic energy 73% Se and 27% La), 2.37 from that at 146 cm⁻¹ (53% La and 47% Se) and 1.53 from that at 152 cm⁻¹ (78% Se and 22% La). The polar vibrations' mean frequency, weighted by what each adds and taken over inverse squares, is 76 cm⁻¹.", "The lowest optical vibration's kinetic energy is 73% Se and 27% La, and the highest one's 93% Se.", "The structure's symmetry forbids piezoelectricity.", "The remaining notes are on the crystal's structure and ground state.", "In r²SCAN+rVV10, a gap as narrow as this crystal's is often half the real one, or less."]}, "run_times": {"this_property": ["r²SCAN+rVV10 finite-difference Γ-point phonons with their ground state (12 atoms, 72 k-points): 2.5 min on 16 vCPUs (AMD EPYC).", "r²SCAN DFPT permittivity and Born charges with their ground state (12 atoms, 72 k-points, 270-point k-mesh for the density and further k-points of its own for the field's response): 2.6 min on 16 vCPUs (AMD EPYC).", "Together these used 82 vCPU-minutes."]}}